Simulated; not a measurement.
{"property": "adsorption energy", "adsorbate": "OCH3", "adsorbate_name": "methoxy radical", "adsorbate_formula": "CH3O", "surface": "bare Cu(111)", "series": ["Adsorption of OCH3 on the metals, nitrides and oxides that meet in selective deposition, changing the surface"], "definition": "The energy of the slab with one adsorbate, less those of the relaxed clean slab and the free adsorbate, so that a negative one means binding. It has no zero-point, thermal or spin–orbit term.", "method": "Plane-wave PAW DFT, with a dipole correction and Gaussian smearing of 0.2 eV, extrapolated to none. r²SCAN+rVV10 relaxed the slabs at a cutoff of 570 eV with a shifted 2×2 mesh, and their energies are single points with a shifted 4×4 mesh. rev-vdW-DF2, vdW-DF2 and RPBE each relaxed the lowest structure and its references again, with no search of its own (so a looser form may be lower in it) and with the slab scaled to its own lattice, at 510 eV (570 for vdW-DF2). The free adsorbate is in a box, at Γ with 0.01 eV of smearing. The DFT code's cutoffs are the middle of a smooth edge, and its single points have its search for lower electronic states. The slab's runs have no spin, and that with the adsorbate was tested for a magnetic state.", "slab": "The slab was cut from the bulk crystal, with 4 atomic layers. The lowest 2 are held at the bulk's places. Its cell has 64 Cu, and one adsorbate on one side, which is 1.14 per nm².", "search": "The learned potential PET-MAD with D3 and another learned potential proposed poses from 208 starts and 48 further moves. DFT took a few steps in 10 trials, and went on to relax 3. The search was for the whole molecule, and didn't look for its reactions, whose products may lie much lower. Starts were put in contact, so a barrier may lie between the gas and a structure here.", "known_errors": "Against 21 measured energies of atoms, CH₃, CO and NO on late transition metals, most at a higher coverage than ours, r²SCAN+rVV10 failed our check. It missed them by 0.55 eV on average (23% of their mean), always binding too strongly, and changes between like cases by 0.14 eV (38%). The other methods' errors in the energies were 20% in rev-vdW-DF2, 8% in vdW-DF2 and 8% in RPBE. For CO and NO alone r²SCAN+rVV10's error was 51%, and it put CO on another site on 4 of 5 metals where it is measured on top. Against the RPA on its own structures, on Cu, Ru, Mo and TiN, r²SCAN+rVV10 bound molecules more strongly by 0.42 eV on average (44%, in 38 cases), and atoms and radicals by 0.45 eV (12%, in 17). rev-vdW-DF2 did so by 21% and 13%. In 70 random cases, two searches that were at least as thorough as this one differed by over 0.05 eV in five (by up to 1.2 eV, or about 50%), and in a sixth only one of them found a minimum with the molecule whole. So a lower structure is missed in a few per cent or more. In 25 cases, 1.3 to 2 times the area moved the energy by 0.02 eV on average (1%), and 0.19 at most. On ten metallic faces two more held layers moved CO's and O's energies by 0.06 eV on average (2%), and by 0.13 at most.", "adsorption_energy_eV": {"r²SCAN+rVV10": -2.71, "rev-vdW-DF2": -2.61, "vdW-DF2": -2.4, "RPBE": -1.94}, "agreement": "The 4 functionals agree on the sign. They span 0.77 eV, or 28% of r²SCAN+rVV10's value.", "in_r²SCAN+rVV10": {"geometry": {"about": "A bond here is a distance within 0.4 Å of the sum of two covalent radii, or 0.3 Å with H.", "binding": "Its O is bonded to 3 Cu of the surface, in a hollow with no atom of the next layer beneath it.", "bonds_to_the_surface": {"adsorbate O (which had bonds to 1 C) to surface Cu": {"ang": [2.0, 2.0, 2.0], "bond_index_ICOBI": [0.17, 0.17, 0.17]}}, "height_of_its_lowest_O_over_the_outermost_Cu_ang": 1.32, "its_most_changed_bonds_free_and_adsorbed_ang": {"C–O": [[1.356, 1.426]], "C–H": [[1.109, 1.093], [1.1, 1.093], [1.1, 1.093]]}, "largest_move_in_the_slab_but_for_H_ang": {"Cu": 0.1}, "shortest_distance_to_its_periodic_images_ang": 8.29}, "parts_of_the_energy_eV": {"straining_the_slab": 0.12, "straining_the_adsorbate": 0.1, "joining_the_two_in_those_shapes": -2.93}, "rVV10's_term_within_the_whole_eV": -0.21, "bader_charges_e": {"net_on_the_adsorbate's_atoms": -0.59, "at_its_closest_bonds_before_and_after": {"adsorbate O (which had bonds to 1 C)": [-0.7, -1.16], "surface Cu": [-0.03, 0.19]}}, "dipole_of_the_free_adsorbate_debye": 2.03, "work_function_clean_and_covered_eV": [4.93, 4.42], "d_band_centre_of_the_clean_site_from_the_fermi_level_eV": {"Cu": -2.6}, "moments_muB": {"free_adsorbate": 1.0, "clean_slab": 0.0, "slab_with_the_adsorbate": 0.0, "of_which_on_the_adsorbate_by_hirshfeld": 0.0}, "vibrations": {"about": "Harmonic and unscaled. The slab is fixed but for atoms bonded to the adsorbate (unless 6.5 or more times as heavy as their partner), so some modes are partly the slab's. The zero-point change is with all of it fixed. The adsorbed list has only modes with over 12% of their kinetic energy on the adsorbate. Modes against the surface are rough, and those under 100 cm⁻¹ aren't listed.", "free_per_cm": [2995, 2950, 2875, 1508, 1350, 1346, 1113, 955, 665], "adsorbed_per_cm": [3075, 3073, 2992, 1481, 1481, 1453, 1166, 1165, 1026, 339, 320, 313, 172, 165, 164, 131, 120], "change_of_zero_point_energy_on_adsorption_eV": 0.14}, "other_relaxed_structures": [{"binding": "Its O is bonded to 3 Cu of the surface, in a hollow with an atom of the next layer beneath it.", "closest_bonds": ["adsorbate O (which had bonds to 1 C) to surface Cu, 2.01 Å", "adsorbate O (which had bonds to 1 C) to surface Cu, 2.01 Å"], "energy_from_the_same_zero_eV": -2.65}], "structure": {"about": "In Å, from the slab's nearest atom, with z along the outward normal.", "cell_ang": [[10.07, 0.0, 0.0], [-5.035, 8.721, 0.0], [0.0, 0.0, 23.0]], "adsorbate": ["C 0.04 1.52 2.71", "O 0.01 1.53 1.28", "H -0.85 1.00 3.08", "H 0.04 2.54 3.08", "H 0.93 1.00 3.05"], "nearest_atoms_of_the_slab": ["Cu 0.00 0.00 0.00", "Cu 1.33 2.31 0.00", "Cu -1.33 2.31 0.01", "Cu 2.56 0.06 -0.08", "Cu -2.55 0.06 -0.07", "Cu 0.00 4.49 -0.07", "Cu -1.24 0.81 -2.06", "Cu 0.01 2.98 -2.06", "Cu 1.26 0.81 -2.06", "Cu 1.27 -2.12 -0.05"]}}, "as_the_other_functionals_relaxed_it": {"rev-vdW-DF2": {"lattice_longer_by_percent": 1.3, "bond_from_its_O_to_Cu_ang": 2.02}, "vdW-DF2": {"lattice_longer_by_percent": 5.4, "bond_from_its_O_to_Cu_ang": 2.08}, "RPBE": {"lattice_longer_by_percent": 3.2, "bond_from_its_O_to_Cu_ang": 2.07}}, "orbital_levels_from_the_vacuum_eV": {"about": "An empty level within 1.2 eV of the vacuum is left out.", "r²SCAN+rVV10": {"free_adsorbate": {"highest_filled": -6.38, "lowest_empty": -4.51}}}, "runs_below": "They are those on the slab with its adsorbate, and any that ran out of memory. The references' had like inputs, and are left out with their warnings. The first steps were stopped after six on purpose, which the DFT code can call a failure.", "run_times": ["relaxations with a learned potential, and not DFT (69 atoms): 21 s on one shared H100.", "search for poses with the learned potential PET-MAD-S 1.6.0 and D3 (69 atoms): 545 s on 16 vCPUs (Intel Xeon).", "r²SCAN+rVV10 first steps from several poses in the DFT code, 3 runs (69 atoms): 327 to 993 s each on 8 vCPUs (AMD EPYC).", "r²SCAN+rVV10 relaxation (69 atoms): 322 s on 8 vCPUs (AMD EPYC).", "r²SCAN+rVV10 forces at displaced structures, for vibrations, in the DFT code (69 atoms): 2,886 s on 8 vCPUs (AMD EPYC).", "r²SCAN+rVV10 single point (69 atoms): 1,245 s on 16 vCPUs (Intel Xeon).", "r²SCAN+rVV10 single point (69 atoms): 323 s on 8 vCPUs (AMD EPYC).", "rev-vdW-DF2 relaxation (69 atoms): 113 s on 8 vCPUs (AMD EPYC).", "rev-vdW-DF2 single point (69 atoms): 130 s on 8 vCPUs (AMD EPYC).", "vdW-DF2 relaxation (69 atoms): 180 s on 8 vCPUs (AMD EPYC).", "vdW-DF2 single point (69 atoms): 106 s on 16 vCPUs (AMD EPYC).", "RPBE relaxation (69 atoms): 86 s on 8 vCPUs (AMD EPYC).", "RPBE single point (69 atoms): 110 s on 16 vCPUs (Intel Xeon)."]}